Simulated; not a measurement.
{"formula": "Nd4Al2O9", "space_group": "P2_1/c", "property": "Bader charges", "method": {"name": "r²SCAN, with Bader's analysis of the density", "program": "our DFT code", "known_error": "In our tests on ten compounds of lanthanides with 4f in the core, our DFT code's charge on the lanthanide was 0.03 to 0.08 e higher than VASP's, and no other element's differed by more."}, "notes": ["Sites are numbered by element in the order of the structure's list, and are given only where an element's atoms differ by 0.05 e or more.", "A Bader charge is not an oxidation state: in a salt it's usually smaller, and in an alloy it also counts how the atoms share the space.", "Our own script averages the atoms' charges, and gives any maximum of the density on a bond between two like atoms of a non-metal or metalloid to those atoms.", "The remaining notes are on the crystal's structure and ground state.", "Nd is calculated as trivalent, with its 4f electrons held in the core, so their moment and levels are left out. Its PAW file is pslibrary's, regenerated with an added f projector that was set by agreement with VASP.", "The gap in r²SCAN is usually too narrow, but the 4f levels that are left out, above all Pr's and Tb's, can really lie inside a wide gap, and make the real one narrower still."], "values": {"mean_charges_e": {"Nd": 2.23, "Al": 2.55, "O": -1.56}, "charges_of_unlike_sites_e": {"O1": -1.66, "O2": -1.42, "O3": -1.59, "O4": -1.59, "O5": -1.58, "O6": -1.56, "O7": -1.59, "O8": -1.59, "O9": -1.43}, "mean_basin_volumes_Å3": {"Nd": 17.1, "Al": 3.6, "O": 16.8}}, "structure": {"cell": {"a": 7.76, "b": 10.898, "c": 11.36, "beta": 109.46}, "sites": [["Nd", "4e", 0.0246, 0.1004, 0.289], ["Nd", "4e", 0.1662, 0.6248, 0.571], ["Nd", "4e", 0.3351, 0.1226, 0.9127], ["Nd", "4e", 0.473, 0.5846, 0.188], ["Al", "4e", 0.1518, 0.1905, 0.6199], ["Al", "4e", 0.2759, 0.6925, 0.8707], ["O", "4e", 0.0651, 0.7414, 0.8816], ["O", "4e", 0.0675, 0.0087, 0.8965], ["O", "4e", 0.1403, 0.2287, 0.4685], ["O", "4e", 0.2019, 0.0392, 0.6743], ["O", "4e", 0.268, 0.7226, 0.2366], ["O", "4e", 0.2819, 0.2201, 0.2472], ["O", "4e", 0.2819, 0.5374, 0.8343], ["O", "4e", 0.4188, 0.7348, 0.0187], ["O", "4e", 0.4238, 0.0037, 0.1068]], "relaxed_in": "r²SCAN", "starting_structure": "a calculated one from the Materials Project"}, "ground_state": {"method": "r²SCAN", "program": "our DFT code", "energy_above_hull_meV_per_atom": 23, "magnetic_order_without_4f_moments": "none"}, "run_times": {"this_property": ["Our DFT code, r²SCAN single point with Bader charges (60 atoms, 48 k-points): 61 s on 16 vCPUs (AMD EPYC)."]}}